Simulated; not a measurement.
{"formula": "TiNb2AuN", "space_group": "P4/mmm", "property": "relaxed structure and formation energy", "method": {"name": "r²SCAN", "program": "our DFT code", "known_error": "On compounds other than oxides and halides in our tests, it missed measured formation enthalpies by 0.06 eV per atom and volumes by 1.6% on average. Its competing phases and elements may have used any of our builds. Put on one zero, their energies agreed within 0.13 meV per atom in nine of ten, but about one magnetic run in fifty ended in another state."}, "notes": ["A learned potential took the relaxation's first steps, and DFT finished it. No distortion of lower symmetry was looked for, except any that an order of spins or orbitals brings, so the crystal may be unstable against one.", "The values with spin–orbit coupling rest on a further run, with no atom moved and the spins started along c. All the others leave it out. In our tests on six compounds, our DFT code and VASP differed by 0.01 eV per atom on average in the coupling's effect on the formation energy.", "The hull is built from a list of measured and predicted phases of these elements, in the same method. Most of those were relaxed by a learned potential and then loosely by DFT, which in a few left the potential's cell as it was.", "In our tests the cohesive energies of 22 transition metals missed by 0.4 eV per atom on average, and a compound carries its elements' errors in proportion.", "The states at the Fermi level are averaged over about 0.1 eV.", "The formation energy is relative to ω-Ti (lower in r²SCAN than its usual form), bcc Nb, fcc Au and N₂ molecules.", "Our list of phases has no other structure of this formula, so none was compared."], "caution": "Some of these results are doubtful; see the notes after them.", "values": {"formation_energy_eV_per_atom": -0.778, "energy_above_hull_meV_per_atom": 105, "cohesive_energy_eV_per_atom": 5.93, "band_gap_eV": 0.0, "states_at_fermi_level_per_eV_per_atom": 0.5, "unenhanced_sommerfeld_coefficient_mJ_per_K2_per_mol_of_atoms": 1.17, "density_g_per_cm3": 9.94, "volume_Å3_per_atom": 14.86, "magnetic_order": "antiferromagnetic", "kind_of_order_is_decided_in_this_method": true, "net_moment_μB_per_formula_unit": 0.0, "formation_energy_with_spin_orbit_eV_per_atom": -0.796, "band_gap_with_spin_orbit_eV": 0.0, "states_at_fermi_level_with_spin_orbit_per_eV_per_atom": 0.51, "dimensions_of_bonding": 3, "is_polar": false, "nearest_neighbours_Å": {"Ti–N": 2.07, "Nb–N": 2.12, "Nb–Au": 2.96}, "neighbours": {"Ti": "2 N at 2.07 Å (180° apart), 8 Nb at 2.96 Å and 4 Au at 2.99 Å", "Nb": "2 N at 2.12 Å (180° apart), 4 Ti at 2.96 Å, 4 Au at 2.96 Å and 4 Nb at 2.99 Å", "Au": "8 Nb at 2.96 Å and 4 Ti at 2.99 Å [cuboctahedron]", "N": "2 Ti at 2.07 Å and 4 Nb at 2.12 Å [NTi₂Nb₄ octahedron]"}, "lowest_mixture_of_other_formulas": [{"formula": "Nb3Au2", "space_group": "I4/mmm", "share_of_atoms": 0.471, "formation_energy_eV_per_atom": -0.193, "structure_is_from": "the Materials Project"}, {"formula": "Ti6N5", "space_group": "C2/m", "share_of_atoms": 0.367, "formation_energy_eV_per_atom": -1.854, "structure_is_from": "Alexandria"}, {"formula": "Nb2N", "space_group": "P-31m", "share_of_atoms": 0.1, "formation_energy_eV_per_atom": -1.052, "structure_is_from": "the Materials Project"}, {"formula": "Nb13Au3", "space_group": "Pmmm", "share_of_atoms": 0.063, "formation_energy_eV_per_atom": -0.11, "structure_is_by_analogy": true}], "energy_above_that_mixture_meV_per_atom": 105}, "structure": {"cell": {"a": 4.232, "c": 4.148}, "sites": [["Ti", "1a", 0, 0, 0], ["Nb", "2e", 0, 0.5, 0.5], ["Au", "1c", 0.5, 0.5, 0], ["N", "1b", 0, 0, 0.5]], "relaxed_in": "r²SCAN", "before_relaxation": {"source": "a calculated one from the Alexandria database", "space_group": "P4/mmm", "cell": {"a": 4.276, "c": 4.145}, "sites": [["Ti", "1a", 0, 0, 0], ["Nb", "2e", 0, 0.5, 0.5], ["Au", "1c", 0.5, 0.5, 0], ["N", "1b", 0, 0, 0.5]]}}, "notes_on_the_results": {"notes": ["Only some starts reach its moments, and DFT often gives such a metal moments that the real one lacks, so this one's may not be real."]}, "run_times": {"relaxation_and_ground_state": ["The learned potential PET-MAD, first guess at the structure, which DFT may not use (5 atoms): 14 s on 4 vCPUs (AMD EPYC).", "Our DFT code, r²SCAN single point, 12 runs: from 8 s (5 atoms, 432 k-points, light settings) to 48 s (10 atoms, 576 k-points, spin-polarised) on 4 vCPUs (Intel Xeon), summing to 3.8 min.", "Our DFT code, r²SCAN relaxation, 3 runs (5 atoms): from 20 s to 34 s (both of those: 490 k-points, spin-polarised, 6 steps) on 4 vCPUs (Intel Xeon), summing to 77 s.", "Our DFT code, r²SCAN relaxation (10 atoms, 250 k-points, spin-polarised, 5 steps): 17 s on 16 vCPUs (Intel Xeon).", "Our DFT code, r²SCAN single point with band energies (10 atoms, 576 k-points, bands at 163 k-points, spin-polarised): 13 s on 16 vCPUs (AMD EPYC).", "Our DFT code, r²SCAN single point with density of states (10 atoms, 175 k-points, 1,400-point k-mesh for the density of states, spin-polarised): 7 s on 16 vCPUs (AMD EPYC).", "Our DFT code, r²SCAN+SOC single point with density of states (10 atoms, 175 k-points, 1,400-point k-mesh for the density of states): 20 s on 16 vCPUs (AMD EPYC).", "Together these used 37 vCPU-minutes."]}}